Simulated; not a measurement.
{"formula": "Mg3P2", "space_group": "P4_2/nmc", "property": "refractive index and optical absorption", "method": {"name": "r²SCAN by independent particles, moved to HSE06's gap, without excitons, local fields, phonons or spin–orbit coupling", "program": "dft", "known_error": "In our tests on 54 crystals with direct gaps over 1.2 eV, it missed the refractive index measured below the gap by 3% on average, while Abbe numbers were about a quarter too high, and absorption near the edge was often only half the measured."}, "notes": ["The onsets share the error of HSE06's gap. In our tests on 150 semiconductors to which it gave 1 to 4 eV, HSE06 missed the measured gap by 0.3 eV on average, and was up to about 1 eV too narrow in ionic ones.", "The remaining notes are on the crystal's structure and ground state.", "The gap in r²SCAN is typically 20 to 30% too narrow, by our tests."], "caution": "The crystal's structure or ground state is in some doubt; see the notes after the results.", "structure": {"origin_choice": 2, "cell": {"a": 8.485, "c": 12.095}, "sites": [["Mg", "8g", 0.25, 0.03, 0.1214], ["Mg", "8g", 0.25, 0.507, 0.3814], ["Mg", "8g", 0.25, 0.5255, 0.8582], ["P", "4c", 0.75, 0.25, 0.5026], ["P", "4d", 0.25, 0.25, 0.4794], ["P", "8f", 0.0078, 0.9922, 0.25]], "relaxed_in": "r²SCAN", "starting_structure": "a guess, made by putting other elements into another crystal's structure, and relaxing or resizing it with learned potentials"}, "values": {"refractive_index_at_long_wavelengths": 2.56, "electronic_permittivity": 6.53, "refractive_index_at_589_nm": 2.77, "refractive_index_at_589_nm_by_polarisation": {"across c": 2.78, "along c": 2.76}, "birefringence_at_long_wavelengths": 0.009, "birefringence_at_589_nm": 0.016, "abbe_number": null, "onset_of_direct_absorption_at_1_per_μm_eV": 2.99, "onset_above_band_gap_eV": 0.88, "onset_of_direct_absorption_at_10_per_μm_eV": 3.58, "direct_absorption_at_589_nm_per_μm": 0, "efficiency_of_an_ideal_solar_cell_0.5_μm_thick_by_direct_absorption_percent": 4.1}, "ground_state": {"method": "r²SCAN", "program": "dft", "energy_above_hull_meV_per_atom": 24, "magnetic_order": "none"}, "notes_on_the_results": {"notes": ["Every transition is moved up by 0.28 eV, which makes the least direct gap 2.11 eV, as in HSE06. That is also its band gap.", "The transition across r²SCAN's least direct gap, at Γ, is weak: its Kane energy 2|p|²/m is 0.06 eV, as a mean over polarisations (0.09 across c and 0.00 along c). That is summed over the 2 transitions within about 0.03 eV of the lowest. The first transition at that point whose mean Kane energy is 1 eV or more lies 0.84 eV higher.", "Direct absorption that is under 1 per μm, but can still matter in a thick piece, begins at the least direct gap of 2.11 eV.", "The polarisations' onsets lie close together: their spread, from where one reaches 1 per μm to where all do, is 0.05 eV.", "Up to 9 eV, the mean ε₂, smoothed by 0.1 eV, has a peak of 17 at 5.0 eV.", "The mean index rises by 0.1870 from 656 to 486 nm, for an Abbe number of 9.5, which doesn't count, since the crystal absorbs at or near those wavelengths.", "Sunlight (AM1.5G) offers 12.3 mA/cm² above the band gap of 2.11 eV, of which a film 500 nm thick on a mirror, with no reflection at its front, absorbs 2.6. With only the radiative loss of a perfect absorber with that gap, a film's efficiency would be 4.1%.", "The remaining notes are on the crystal's structure and ground state.", "The crystal lies 24 meV per atom above another structure of this formula, a measured one (COD 1011360) in space group Ia-3."]}, "run_times": {"this_property": ["HSE06 single point with band energies (40 atoms, 18 k-points, bands at 4 k-points): 38 s on 32 vCPUs (AMD EPYC).", "r²SCAN single point with independent-particle optics (40 atoms, 36 k-points, 18-point k-mesh for the optics, 323 bands, k·p interpolation between the k-points): 71 s on 16 vCPUs (AMD EPYC).", "r²SCAN single point with independent-particle optics (40 atoms, 36 k-points, 1 k-point for the optics, 65 empty bands): 24 s on 16 vCPUs (AMD EPYC).", "Together these used 46 vCPU-minutes."]}}